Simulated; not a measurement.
{"property": "XPS core-level shifts at a defect", "host": "wurtzite ZnO", "formula": "ZnO", "space_group": "P6_3mc", "defect": "F on a site of O next to S on a site of O", "symbol": "F_O–S_O(+1)", "charge": 1, "series": ["Core-level shifts of F in wurtzite ZnO", "Core-level shifts of S in wurtzite ZnO", "Core-level shifts of the host's atoms around a guest on a site of O next to S on a site of O in wurtzite ZnO"], "method": "Every value is calculated by DFT, and not measured, in the plane-wave PAW program VASP 6.6.1. The cell has 140 sites, on a lattice from r²SCAN in our DFT code, with one mean-value k-point, a cutoff of 410 eV, a finer grid for the density than usual and the PAW files F, O, S_GW and Zn. The start is the lowest state of this charge in an earlier search of many sites, shapes and spins, in r²SCAN and HSE06. Its relaxation is in the meta-GGA r²SCAN, as a closed shell. That state's bonds, charges and core levels are used to choose at most three atoms, within 5.5 Å of the defect. On that structure, r²SCAN, the screened hybrid HSE06 and the GGA PBEsol give each one's binding energy as the difference of two total energies (ΔSCF), without and with a whole core hole. Its electron leaves the cell, the valence electrons relax, and the atoms and the other core electrons are held. The hole has no spin, and there is no spin–orbit coupling. Such an energy holds a constant of the PAW file, so only its shift is given, from a reference in the same supercell. Our own code aligns each cell with the perfect one by its far atoms' core levels, and takes out the potential of a charged defect's images, as Kumagai and Oba's point charges (Phys. Rev. B 89, 195205) in the crystal's calculated static permittivity. Bader charges are from critic2, with the smooth valence density summed in the whole density's basins, so they can differ from all-electron ones. The warm-ups start from neutral atoms' density, which in a charged cell draws a harmless warning from VASP's mixer (BRMIX).", "definitions": "A positive shift is to a higher binding energy. It's that between two peaks of one sample, with one Fermi level, in the limit of few defects. A defect that moves the Fermi level also moves all the peaks together, which isn't counted. A charged defect's own potential is counted, with no screening by free carriers or by a nearby defect of the other sign. The initial-state part is from the Kohn–Sham core level in the ground state, and the screening part is the rest, which is negative where the electrons screen the hole better than at the reference. The final state is the one that an SCF with a closed shell reached, and there are no satellites, widths or intensities. Few atoms lie beside a dilute defect, so a shift doesn't show that its peak could be seen. A small v is a vacancy.", "lab_check": "This method missed its lab check, whose mark was a mean miss of 25%. On 36 shifts of a host's atom with one or two known bonds changed, r²SCAN's mean miss was 0.63 eV, or 56% of the measured shifts' mean size (59% in HSE06 and 52% in PBEsol). Of the 34 that were measured at 0.3 eV or more, it gave 33 the right sign and 1 almost no shift, but it gave the smaller shift of Si–H in silicon the wrong sign. All are lines of O, C, Si, Ge or As, so no metal's line was checked, and none was measured at a lone defect in a bulk crystal. They are of the same bond at a surface, at an interface or in a film, where its strain, screening and charge differ. Our shift was too large in 13 of the 14 where our defect was charged (mostly O–H), and too small in 15 of the 22 where it was neutral. On 6 shifts between two forms of a guest, mostly in heavily doped or implanted samples, r²SCAN's mean miss was 2.55 eV (89%), with every sign right. Most of that miss is from two shifts in SiO₂ between forms of opposite charge, which it made about 2.5 times too large.", "known_error": "In our tests in r²SCAN, a cell about twice as large moved 35 shifts at 16 charged defects by a mean 0.02 eV (1.5% of their mean size) and at most 0.08, and 12 shifts at 6 neutral ones by a mean 0.04 eV (6%) and at most 0.15, at a deep defect in silicon. A cutoff of 600 eV with harder PAW files for the light elements moved 20 shifts by a mean 0.01 eV (0.7%). Like atoms' core levels in the perfect cells differ by up to 0.04 eV, and mostly by under 0.01, so a shift of under 0.1 eV means little. Searching 61 defects again, with three times the random moves, found a lower state at 7 of their 183 stable charges (4%).", "notes": ["In our tests on a few gas molecules, the frozen core of this PAW file for S made S 2p shifts about 6% larger than all-electron ΔSCF's in PySCF."], "lines": [{"line": "F 1s", "atom": "F1", "which": "the defect's own F", "neighbours_in_r²SCAN": "4 Zn at 2.16 to 2.17 Å", "Bader_charge_in_r²SCAN_e": -0.8, "against": "the line of F_O(+1) in the same crystal", "shift_eV": {"r²SCAN": -0.02, "HSE06": -0.04, "PBEsol": -0.02}, "agreement_between_methods": "The three methods agree that it's within 0.1 eV of zero. They span 0.02 eV.", "parts_in_r²SCAN_eV": {"initial_state": -0.01, "screening": -0.01}, "alignment_and_images_included_in_r²SCAN_eV": 0.07, "reference_sites_in_r²SCAN": [{"neighbours": "4 Zn at 2.16 to 2.20 Å", "Bader_charge_e": -0.8}]}, {"line": "S 2p", "atom": "S2", "which": "the defect's own S", "neighbours_in_r²SCAN": "4 Zn at 2.22 to 2.25 Å", "Bader_charge_in_r²SCAN_e": -0.97, "against": "the line of S_O(0) in the same crystal", "shift_eV": {"r²SCAN": 0.51, "HSE06": 0.52, "PBEsol": 0.48}, "agreement_between_methods": "The three methods agree on the sign. They span 0.04 eV, or 8% of their mean size.", "parts_in_r²SCAN_eV": {"initial_state": 0.5, "screening": 0.01}, "alignment_and_images_included_in_r²SCAN_eV": 0.35, "reference_sites_in_r²SCAN": [{"neighbours": "4 Zn at 2.24 to 2.25 Å", "Bader_charge_e": -0.98}]}, {"line": "Zn 2p", "atom": "Zn6", "which": "the Zn whose bonds the defect changes most, or one of several such, which is on or near a site of its own, 2.2 Å from the nearest part of the defect", "neighbours_in_r²SCAN": "2 O at 1.91 Å, 1 F at 2.17 Å and 1 S at 2.22 Å", "Bader_charge_in_r²SCAN_e": 1.2, "against": "the line of Zn in the perfect crystal", "shift_eV": {"r²SCAN": 1.09, "HSE06": 1.12, "PBEsol": 1.02}, "agreement_between_methods": "The three methods agree on the sign. They span 0.10 eV, or 9% of their mean size.", "parts_in_r²SCAN_eV": {"initial_state": 1.37, "screening": -0.28}, "alignment_and_images_included_in_r²SCAN_eV": 0.43, "reference_sites_in_r²SCAN": [{"neighbours": "4 O at 1.97 to 1.98 Å", "Bader_charge_e": 1.27}]}], "structure_in_r²SCAN": {"shape": "One F lies on a 4-fold site of O, with 4 Zn at 2.16 to 2.17 Å. One S lies on a 4-fold site of O, with 4 Zn at 2.22 to 2.25 Å. Those two atoms are 3.25 Å apart.", "largest_force_eV_per_Å": 0.02, "triplet_above_the_closed_shell_at_this_structure_and_k_point_eV": 2.05, "nearest_and_most_shifted_atoms": {"columns": "atom, x, y and z (Å from the defect's middle), Bader charge (e), and initial-state shift (eV; F 1s, O 1s, S 2p and Zn 2p) from its own site in the perfect crystal, or for one of the defect's own atoms from its reference", "rows": ["F1 0.813 -0.474 -1.323 -0.80 -0.01", "S2 -0.812 0.474 1.323 -0.97 +0.50", "Zn3 0.773 -0.455 -3.480 +1.28 +0.87", "Zn4 2.525 0.579 -0.531 +1.29 +0.92", "Zn5 0.768 -2.491 -0.542 +1.29 +0.93", "Zn6 -1.024 0.591 -0.884 +1.20 +1.37", "Zn7 0.995 -0.582 2.115 +1.20 +0.87", "Zn8 -2.659 -0.562 2.094 +1.19 +0.77", "Zn9 -0.848 2.589 2.101 +1.19 +0.78", "O10 2.391 0.513 -3.835 -1.27 +0.48", "O11 0.760 -2.339 -3.841 -1.27 +0.48", "O12 -0.871 0.501 -3.808 -1.28 +0.57", "O13 3.997 -0.452 -1.223 -1.27 +0.48", "O14 2.399 -3.243 -1.239 -1.27 +0.48", "O15 -0.866 -3.225 -1.236 -1.27 +0.52", "O16 2.353 2.360 -1.228 -1.27 +0.51"]}, "references": {"F_O(+1)": "One F lies on a 4-fold site of O, with 4 Zn at 2.16 to 2.20 Å.", "S_O(0)": "One S lies on a 4-fold site of O, with 4 Zn at 2.24 to 2.25 Å."}, "primitive_cell_Å": ["3.2354 0.0000 0.0000", "-1.6177 2.8020 0.0000", "0.0000 0.0000 5.2115"], "supercell_matrix": [[2, 4, -1], [1, -3, -1], [-4, -3, -1]], "nearest_image_Å": 12.4}, "run_times": ["r²SCAN relaxation in VASP, with core levels and a triplet's single point, 3 runs (140 atoms): 583 to 726 s each on 16 vCPUs (AMD EPYC, Intel Xeon).", "r²SCAN relaxation of the perfect cell in VASP, with core levels (140 atoms): 606 s on 16 vCPUs (AMD EPYC).", "r²SCAN single point in VASP, and its Bader charges in critic2, 4 runs (140 atoms): 334 to 575 s each on 16 vCPUs (AMD EPYC).", "r²SCAN single points without a core hole and with each, in VASP, from a semilocal warm-up, 5 runs (140 atoms): 648 to 1,183 s each on 16 vCPUs (AMD EPYC, Intel Xeon).", "HSE06 single point without a core hole, in VASP, from a semilocal warm-up, 4 runs (140 atoms): 999 to 1,536 s each on 16 vCPUs (AMD EPYC, Intel Xeon).", "HSE06 single point with a core hole, in VASP, from a semilocal warm-up, 7 runs (140 atoms): 1,057 to 1,996 s each on 16 vCPUs (AMD EPYC, Intel Xeon).", "PBEsol single points without a core hole and with each, in VASP, from a semilocal warm-up, 5 runs (140 atoms): 322 to 657 s each on 16 vCPUs (AMD EPYC).", "PBEsol single point without a core hole, in VASP, from a semilocal warm-up (140 atoms): 241 s on 16 vCPUs (AMD EPYC)."]}